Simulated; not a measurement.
{"formula": "SrNiIO6", "space_group": "C2", "property": "orbital make-up of the electronic states", "method": {"name": "r²SCAN, with Löwdin's projections of the states", "program": "our DFT code", "known_error": "In our tests on 61 crystals, our DFT code and VASP agreed within 0.05 eV on a centre and 1 point on a share nine times in ten, but another choice of orbitals often changes a share by 10 to 60% of itself, and typically moves a centre by 0.1 eV, or by 0.3 for an early metal's d and 0.7 for a metal's p."}, "notes": ["Our DFT code projects the states on free atoms' orbitals, made orthogonal by Löwdin's method, and our own script averages over energy, so counts and shares are approximate.", "A shell's centre is the mean energy of the middle 80% of its filled states, over all its element's atoms, and its marks are the means around their 10% and 90% points. Its count includes its share of the bonds, so a formally empty shell has one too.", "What a shell has below the lowest energy that is counted, as in the 2s bands of N, O and F, is left out, so its count can be short.", "Energies are from the valence-band top, and states are counted down to −12 eV. A shell may have gaps between its marks, so its centre is a mean and needn't be a level. Weight in a distant band can pull a mark far out, and the centre too.", "The shares of the highest filled and the lowest empty state are means over any states that are degenerate with them. Those within 0.3 eV can differ, since a flatter band nearby can outweigh that state.", "The rest of the states lies in shells that aren't named, such as most elements' outer s, or in no orbital, as between the atoms. Most metals' empty p shells aren't projected on, so their neighbours' counts and shares take in part of that weight.", "The empty d shell of Sr is projected on for the shares, and not for the counts.", "The d shell of Sr is wide enough to take in part of the neighbours' states, so its weight in the filled states can be too high.", "These states are calculated without spin–orbit coupling, which would split I 5p.", "The remaining notes are on the crystal's structure and ground state.", "r²SCAN can choose the wrong magnetic order, or give one to a crystal that really has none."], "caution": "The crystal's structure or ground state is in some doubt; see the notes after the results.", "values": {"filled_shells": {"Ni 3d": {"electrons_per_atom": 8.1, "centre_eV": -2.54, "lower_mark_eV": -5.2, "upper_mark_eV": -0.8}, "I 5p": {"electrons_per_atom": 1.4, "centre_eV": -7.08, "lower_mark_eV": -7.4, "upper_mark_eV": -5.1}, "O 2p": {"electrons_per_atom": 5.0, "centre_eV": -3.47, "lower_mark_eV": -6.7, "upper_mark_eV": -1.4}}, "shares_within_0.3_eV_of_the_valence_band_top_percent": {"O 2p": 59, "Ni 3d": 36, "Sr 4d": 1, "the rest": 3}, "shares_within_0.3_eV_of_the_conduction_band_bottom_percent": {"O 2p": 49, "Ni 3d": 45, "Sr 4d": 1, "I 5p": 1, "the rest": 4}, "shares_of_the_highest_filled_state_percent": {"O 2p": 60, "Ni 3d": 37, "the rest": 2}, "shares_of_the_lowest_empty_state_percent": {"O 2p": 46, "Ni 3d": 46, "Sr 4d": 2, "I 5p": 2, "the rest": 5}, "other_spins_edge_below_the_valence_band_top_eV": 0.64, "other_spins_edge_above_the_conduction_band_bottom_eV": 1.02, "top_and_bottom_have_opposite_spins": false}, "structure": {"cell": {"a": 5.161, "b": 8.637, "c": 5.422, "beta": 91.46}, "sites": [["Sr", "2a", 0, 0, 0], ["Ni", "2b", 0, 0.6724, 0.5], ["I", "2b", 0, 0.3371, 0.5], ["O", "4c", 0.1216, 0.5077, 0.6946], ["O", "4c", 0.1726, 0.2009, 0.7109], ["O", "4c", 0.1935, 0.8225, 0.6864]], "relaxed_in": "r²SCAN", "starting_structure": "a calculated one from the Alexandria database"}, "ground_state": {"method": "r²SCAN", "program": "our DFT code", "energy_above_hull_meV_per_atom": 0, "magnetic_order": "ferromagnetic", "kind_of_order_is_decided_in_this_method": false}, "notes_on_the_results": {"notes": ["The remaining notes are on the crystal's structure and ground state.", "The magnetic order is undecided, since the lowest states are too close to rank with confidence.", "The gap depends on the order: in r²SCAN and on the same k-points, another state, with opposed spins and no net moment, has a gap that is 0.06 eV wider.", "Without a U, the gap in r²SCAN of a compound with moments on an open d shell can be several times too narrow."]}, "run_times": {"this_property": ["Our DFT code, r²SCAN single point with density of states, 2 runs (9 atoms, 294 k-points, 1,690-point k-mesh for the density of states, spin-polarised): 97 s to 1.8 min each on 16 vCPUs (Intel Xeon).", "Of these, the runs added for the analysis of the shells (methods run: r²SCAN) used 26 vCPU-minutes.", "Of these, the runs added for the analysis of the band edges (methods run: r²SCAN) used 28 vCPU-minutes.", "A calculation may also rest on runs that weren't added for it."]}}